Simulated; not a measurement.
{"formula": "La2NiPd", "space_group": "P2_1/m", "property": "optical response and colour of a metal", "method": {"name": "r²SCAN", "program": "dft", "known_error": "In our tests on 21 metals, its reflectance near 633 nm missed the measured one by 4 percentage points in the median, but by 19 to 28 in copper, TiN and AuAl₂, and in an earlier test by 38 in VN."}, "notes": ["The spectrum is that of independent particles, without local fields or spin–orbit coupling. The free electrons' damping isn't calculated, but taken as 0.1 eV. The transitions between bands are smeared by 0.1 eV, and their lifetimes, which would smooth peaks and dips, are left out.", "A reflectance is a flat surface's at normal incidence, and the colour is that of its mirror reflection in daylight. They and ε are means over polarisations. The film is free-standing and has that mean ε, and the sunlight is AM1.5G. The sphere is far smaller than the wavelength, and a value for a range is a mean over photon energy.", "r²SCAN misplaces the f levels of La, so the transitions from or to them are unreliable.", "The lowest plasmon is taken as the first energy at which ε₁ rises through zero with an ε₂ under 2, or under 5 if that zero is sharp. The strongest peak of energy loss can lie far higher. Over 8 eV ε₁ often grazes zero, so the plasmon can be many eV wide, and another zero could have counted. Its energy hasn't been tested against measurement."], "values": {"unscreened_plasma_energy_of_free_electrons_eV": 4.37, "least_unscreened_plasma_energy_over_polarisations_eV": 3.74, "polarisation_of_plasmon_and_onset": "in the direction in which the crystal conducts best", "lowest_plasmon_eV": 11.24, "interband_onset_eV": null, "reflectance_percent": {"450 nm": 51, "550 nm": 54, "633 nm": 56, "650 nm": 56}, "permittivity_at_633_nm": {"ε1": -2.4, "ε2": 21}, "interband_ε2": {"0.5 eV": 39, "0.75 eV": 25, "1 eV": 18, "1.25 eV": 19, "1.5 eV": 21, "2 eV": 20, "3 eV": 12, "5 eV": 6.8}, "plasmonic_quality_−ε1/ε2_at_633_nm": 0.11, "colour_CIELAB": {"L*": 79, "a*": 1, "b*": 3, "C*": 3}, "sunlight_absorbed_by_an_opaque_piece_percent": 42, "daylight_through_a_10_nm_film_percent": 25, "width_of_hyperbolic_range_eV": 0.0, "absorption_of_a_small_sphere_in_water_um2_per_um3": {"400 to 700 nm": 17, "700 to 1350 nm": 6.4}, "mean_interband_ε2_from_800_to_2500_nm": 22}, "structure": {"cell": {"a": 5.87, "b": 4.472, "c": 7.857, "beta": 110.12}, "sites": [["La", "2e", 0.2271, 0.25, 0.4384], ["La", "2e", 0.2352, 0.25, 0.9278], ["Ni", "2e", 0.6633, 0.25, 0.2917], ["Pd", "2e", 0.6688, 0.25, 0.7902]], "relaxed_in": "r²SCAN", "starting_structure": "a calculated one from the Alexandria database"}, "ground_state": {"method": "r²SCAN", "program": "dft", "energy_above_hull_meV_per_atom": 16, "magnetic_order": "none"}, "notes_on_the_results": {"notes": ["The free electrons' plasma energy is 4.37 eV (5.1 along b, 4.2 along c and 3.7 perpendicular to the bc plane). The plasmon is given for light polarised in the direction in which the crystal conducts best. That polarisation's ε₁ first rises through zero at 3.73 eV, but with an ε₂ of 8.2 that is too damped to count as a plasmon. The lowest zero that is sharp, or has little loss, is the plasmon at 11.24 eV.", "Up to 8 eV, the mean ε₂ of the transitions between bands has a local peak of 22 at 1.7 eV. For light polarised in the direction in which the crystal conducts best, the ε₂ of the transitions between bands is already over 1 at 0.3 eV, the lowest energy that is looked at, so no onset is given. A clear window, in which it stays under 1 just above the plasmon, is looked for only where the plasmon lies under 5 eV.", "At 633 nm, depending on the polarisation, the reflectance runs from 55 to 58%, a contrast of 4 points by the unrounded values.", "The absorption of a small sphere of it in water has no strong, clear peak between 0.5 and 5 eV, but rises to 79 μm² per μm³ by 5 eV. The sphere's plasmon needs ε₁ near −3.5 and a small ε₂.", "From 1.12 eV to 1.84 eV, ε₁ is negative for one polarisation and positive for another, and that is the widest of several such stretches. But to count as hyperbolic it has to be larger in size than ε₂ in both, and no such range is 0.05 eV wide. Within that stretch it comes nearest at 1.27 eV, where ε is −6.5 + 19i along b and 6.2 + 17i nearly perpendicular to the bc plane."]}, "run_times": {"this_property": ["r²SCAN single point with independent-particle optics (8 atoms, 324 k-points, 183 bands, k·p interpolation between the k-points): 3.3 min on 4 vCPUs (AMD EPYC)."]}}